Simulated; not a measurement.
{"formula": "NaIn2VCl6", "space_group": "Pnnm", "property": "altermagnetism and spin splitting", "method": {"name": "r²SCAN+U+rVV10 (U = 1 eV on V)", "program": "dft", "known_error": "Its classing of a given order agreed with a second analysis for all 137 antiferromagnets in our tests, so it is as sure as the calculated order and structure."}, "notes": ["The remaining notes are on the crystal's structure and ground state.", "In our tests on five chlorides and bromides, the gap in r²SCAN with a U was up to 1.5 eV too narrow.", "r²SCAN+U+rVV10 can choose the wrong magnetic order, or give one to a crystal that really has none.", "With a U, an order of the d orbitals can distort a crystal far more than it really does."], "structure": {"cell": {"a": 7.014, "b": 10.058, "c": 7.226}, "sites": [["Na", "2a", 0, 0, 0], ["In", "4g", 0.4662, 0.2774, 0], ["V", "2c", 0, 0.5, 0], ["Cl", "4g", 0.0068, 0.2642, 0], ["Cl", "8h", 0.2422, 0.5013, 0.2302]], "relaxed_in": "r²SCAN+U+rVV10 (U = 1 eV on V)", "starting_structure": "a calculated one from the Alexandria database"}, "values": {"is_altermagnet": false, "largest_spin_moment_within_a_sphere_μB": 1.74, "best_other_order_less_best_altermagnet_meV_per_magnetic_atom": -0.9}, "ground_state": {"method": "r²SCAN+U+rVV10", "program": "dft", "energy_above_hull_meV_per_atom": 86, "magnetic_order": "antiferromagnetic"}, "notes_on_the_results": {"notes": ["In the calculated order, spins are opposed in all of the V–V pairs at 7.01 Å and in half at 7.12 Å. The real crystal's pattern can be another.", "It isn't an altermagnet, since a translation takes one spin's atoms to the other's, which makes the two spins' bands the same at every k-point. Of the orders that were searched, the best altermagnet lies 0.9 meV per V higher. That compares the best order of each sort on the structure and k-points of the search's rougher runs, and so leaves out what each gains by relaxing. The two oppose about the same shares of the near pairs of spins, so a list of orders by those shares may show them as one.", "The remaining notes are on the crystal's structure and ground state.", "The crystal's relaxation began in space group Pmmn with 20 atoms in the primitive cell, and didn't keep that symmetry.", "The spins lie 7.0 Å or more apart and hardly couple, so they would be paramagnetic at all but the lowest temperatures."]}}